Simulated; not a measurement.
{"fragment": "SiHCl3", "formula": "SiHCl3", "covered_by": "Ni*, 24 in the cell, or 22.9 a nm²", "face": "δ-Ni₂Si(100)", "about": "Part of a network of reactions for the thermal atomic layer deposition of Ni2Si on itself. The slab was cut from the crystal at rev-vdW-DF2's lattice (a = 5.016, b = 3.715, c = 7.040 Å), and is 6.9 Å thick, with its lowest 44% of atoms held and Ni outermost. In rev-vdW-DF2 it had the lowest surface energy, by only 1 to 3%, of 57 endings of 9 low-index faces that aren't polar, each in its smallest cell, at chemical potentials midway between those of the film's equilibria with its two neighbouring solids. In rev-vdW-DF2's tests of this slab with Cl, CO and an adatom, a finer k-mesh than the energies' moved an energy of adsorption by up to 0.007 eV (0.5%), a wider cell (where the site was the same) by 0.009 eV (0.7%), and more held layers by 0.07 eV (5.0%), where the percentages are of those energies' mean size. The film is taken to be this form of the crystal, though it may grow in another, or be amorphous.", "method": "Plane-wave PAW DFT in our DFT code. rev-vdW-DF2 made the structures and vibrations, from starts that learned potentials proposed, and r²SCAN+rVV10, optB88-vdW and RPBE are single points on those structures. optB88-vdW is close kin to rev-vdW-DF2, so their agreement shows little. RPBE has no dispersion, so it binds large fragments too weakly, to the slab and to each other. A star marks what is adsorbed. Energies are electronic, with no zero-point energy unless they say so. PET-MAD ran with D3 dispersion. The slab is Ni48Si24, with its lowest 32 atoms held, in a cell of 1.05 nm² by 27.5 Å, with a dipole correction. Its k-mesh is 2×2 shifted for structures and 3×3 for energies, which are extrapolated from a Gaussian smearing of 0.2 eV. Each energy had a search for lower electronic states. rev-vdW-DF2's also tested for a magnet, and the other methods have spin only where it found one. In a bond or a structure the slab's atoms are marked (s) and the layer's (l), and z is from the slab's highest atom under the layer alone. Atoms count as bonded within 1.22 times the sum of their covalent radii plus 0.1 Å, and hollows of different stacking aren't told apart. Wavenumbers are with the slab held still, so by the reduced mass the stretch of a bond to one of its atoms is too low, by up to about half where that atom is much the lighter. The layer is held still too, so the stretch of a heavy atom's bond to one of its light atoms can be several times too low. The layer serves as the surface. Its atoms stay near their places in the lowest arrangement found in which all touch the slab, and none of the slab's moves by over about 1.8 Å. Each energy is taken against that layer alone. Whatever the equation names is added to the whole layer. Whether such a layer would form, or last at a process's temperature, isn't tested here.", "the_layer_alone_in_rev-vdW-DF2": {"copies_by_their_bonds": {"Ni to 1 Ni": 8, "Ni to 3 Ni and 2 Si": 4, "Ni to 3 Ni": 4, "Ni to 1 Ni and 1 Si": 4, "Ni to 4 Ni and 1 Si": 4}, "contacts_of_bonding_length_between_copies": {"Ni–Ni": 72}}, "known_errors": ["Against 9 binding energies of H, O and small molecules on Ru, Rh and Ir, derived from measurements, the mean absolute error was 0.33 eV (29% of the mean size) in rev-vdW-DF2, 0.49 (43%) in r²SCAN+rVV10, 0.33 (29%) in optB88-vdW and 0.29 (25%) in RPBE. In rev-vdW-DF2, all of them were too strong. RPBE's error is mostly that of NH₃ and two alkanes, which it binds too weakly or not at all. In rev-vdW-DF2, 7 differences between them of over 0.2 eV (0.61 on average) were 25% off, and 100% had the right sign. So rev-vdW-DF2 missed our pass mark (0.2 eV and 25%, with differences under 50% off and 85% right in sign). Trends between faces are barely tested. No measured case had a halogen, a precursor or a large ligand, or was on Mo or a compound.", "That check is of clean faces. Among spectators only two values were checked, water's binding among O on Ru and CO's barrier to burning among O on Rh (with 0.44 of a layer, against the measured 0.5), and the mean absolute error was 0.18 eV (20% of the mean size) in rev-vdW-DF2, 0.33 (37%) in r²SCAN+rVV10, 0.18 (21%) in optB88-vdW and 0.27 (30%) in RPBE. These are too few for a pass.", "A lower arrangement may exist. A fragment that is no step's reactant has seldom had such a start.", "Of 161 random states and tops on covered faces, a search twice as long from another seed found one lower by over 0.1 eV for 29 (18%), by 1.12 eV at most, and only a higher one for 25. It found one for 1 of the 2 that had none.", "In 14 random cases with no spin in the narrower cells, VASP's r²SCAN+rVV10 gave the saddles' heights over their two ends within 0.008 eV of this program's on average (1.0% of their mean size), and 0.04 eV at worst."], "search": "The learned potential PET-MAD relaxed 112 starts, and then 64 changes to the lowest. The starts brought the free molecule down onto the layer, so a lower form may lie behind a barrier. Another learned potential relaxed the lowest again, with more starts. DFT relaxed 5 of the proposed structures.", "reaction": "SiHCl3(g) → SiHCl3*", "its_energy_eV": {"covered": {"rev-vdW-DF2": -0.98, "r²SCAN+rVV10": -1.13, "optB88-vdW": -1.03, "RPBE": -0.02, "range": "1.11 eV, 141% of their mean size (0.15 eV without RPBE)", "signs": "too near zero to tell"}, "clean": {"rev-vdW-DF2": -1.57, "r²SCAN+rVV10": -1.81, "optB88-vdW": -1.52, "RPBE": -0.62}}, "rise_from_the_clean_face_eV": {"rev-vdW-DF2": 0.59, "r²SCAN+rVV10": 0.68, "optB88-vdW": 0.48, "RPBE": 0.6, "range": "0.20 eV, 34% of their mean size (0.20 eV without RPBE)", "signs": "agree"}, "in_rev-vdW-DF2": {"bonded": "Cl to 1 Ni (×2)", "bonded_on_the_clean_face": "Cl to 1 Ni; Si to 1 Ni; H to 1 Ni", "bonds_to_the_slab_Å": {"Cl1–Ni(l)": [2.31], "Cl4–Ni(l)": [2.31]}, "own_bonds_Å": {"Cl1–Si2": 2.09, "Si2–H3": 1.48, "Si2–Cl4": 2.09, "Si2–Cl5": 2.04}, "bader_charge_e": -0.0, "bader_charges_e": {"Cl1": -0.7, "Si2": 2.72, "H3": -0.6, "Cl4": -0.7, "Cl5": -0.72}, "work_function_eV": {"the_layer_alone": 4.95, "with_it": 4.42}, "moment_of_the_cell_μB": {"the_layer_alone": 10.81, "with_it": 10.09}, "wavenumbers_cm-1": "24 30 43 56 98 107 168 191 221 429 496 550 680 684 2179", "structure_Å": "Cl1 0.00 0.00 4.68; Si2 -0.40 2.03 4.96; H3 0.37 2.85 4.01; Cl4 -2.45 2.33 4.68; Cl5 0.00 2.45 6.92; Ni(l) 0.04 -0.19 2.38; Ni(l) -2.64 2.36 2.38"}, "notes": ["SiHCl3* is bound differently on the clean face (Cl to 1 Ni; Si to 1 Ni; H to 1 Ni), so the two faces' values are of unlike states."], "doubts": ["Some of these results are doubtful; see the notes after them."], "notes_on_the_results": {"doubts": ["SiHCl3* has a moment in r²SCAN+rVV10 that differs from rev-vdW-DF2's by over 2 μB, so that energy may include the slab's own magnetism.", "In rev-vdW-DF2 2 of 5 starts of SiHCl3* didn't stay as they were. The lowest of those became SiCl3* + H*, 1.19 eV below the given state, which may be short-lived.", "On PET-MAD 63 of 112 starts of SiHCl3* broke up, so it may split as it lands. Its state is only the lowest that stayed whole.", "In rev-vdW-DF2 3 of 5 starts of SiHCl3* on the clean face didn't stay as they were. The lowest of those became SiCl3* + H*, 0.17 eV below the given state, which may be short-lived.", "On PET-MAD 28 of 112 starts of SiHCl3* on the clean face broke up, so it may split as it lands. Its state is only the lowest that stayed whole.", "The layer alone has a moment in r²SCAN+rVV10 that differs from rev-vdW-DF2's by over 2 μB, so that energy may include the slab's own magnetism."]}, "run_times": ["a search for a fragment's layers with the learned potential PET-MAD (97 atoms): 2,556 s on 16 vCPUs (AMD EPYC).", "anneals by molecular dynamics, and relaxations with a learned potential, and not DFT (96 atoms): 114 s on one shared H100.", "relaxations with a learned potential, and not DFT, 2 runs (96 to 101 atoms): 1 to 9 s each on one shared H100.", "rev-vdW-DF2 relaxation of a slab in our DFT code, 9 runs (96 to 101 atoms): 242 to 1,507 s each on 16 vCPUs (AMD EPYC, Intel Xeon).", "rev-vdW-DF2 single point on a slab in our DFT code, with a search for lower electronic states, 3 runs (96 atoms): 281 to 377 s each on 16 vCPUs (AMD EPYC, Intel Xeon).", "a search for a fragment's poses with the learned potential PET-MAD (101 atoms): 1,328 s on 16 vCPUs (Intel Xeon).", "r²SCAN+rVV10 single point on a slab in our DFT code, with a search for lower electronic states (96 atoms): 3,176 s on 16 vCPUs (Intel Xeon).", "optB88-vdW single point on a slab in our DFT code, with a search for lower electronic states (96 atoms): 814 s on 16 vCPUs (Intel Xeon).", "RPBE single point on a slab in our DFT code, with a search for lower electronic states (96 atoms): 301 s on 16 vCPUs (Intel Xeon).", "rev-vdW-DF2 single point on a slab in our DFT code, with a search for lower electronic states (101 atoms): 164 s on 32 vCPUs (AMD EPYC).", "rev-vdW-DF2 force constants of an adsorbate by finite differences in our DFT code (101 atoms): 2,730 s on 16 vCPUs (Intel Xeon).", "r²SCAN+rVV10 single point on a slab in our DFT code, with a search for lower electronic states (101 atoms): 660 s on 32 vCPUs (AMD EPYC).", "optB88-vdW single point on a slab in our DFT code, with a search for lower electronic states (101 atoms): 165 s on 32 vCPUs (AMD EPYC).", "RPBE single point on a slab in our DFT code, with a search for lower electronic states (101 atoms): 171 s on 32 vCPUs (AMD EPYC)."]}